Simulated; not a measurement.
{"formula": "C6H16I2N2Pd", "space_group": "C2/c", "property": "effective masses", "method": {"name": "r²SCAN+rVV10 without spin–orbit coupling or phonons, as the bare bands' conductivity masses, averaged over each edge's carriers at 300 K", "program": "The DFT code and BoltzTraP2 26.3.1"}, "notes": ["A carrier's mass is the harmonic mean over directions.", "The distance to the next band is the least at one k-point, among the states within 0.1 eV of the edge.", "Spin–orbit coupling on its heavy atoms can change the masses markedly."], "caution": "Some of these results are doubtful; see the notes after them.", "structure": {"cell": {"a": 7.847, "b": 14.751, "c": 10.377, "beta": 106.82}, "sites": [["N", "8f", 0.1696, 0.0881, 0.3507], ["H", "8f", 0.0236, 0.1722, 0.1084], ["H", "8f", 0.0949, 0.3466, 0.661], ["H", "8f", 0.1027, 0.4669, 0.6848], ["H", "8f", 0.1431, 0.2311, 0.3409], ["H", "8f", 0.1306, 0.0692, 0.542], ["H", "8f", 0.171, 0.4796, 0.4783], ["H", "8f", 0.1854, 0.3603, 0.4597], ["H", "8f", 0.2267, 0.3945, 0.8153], ["Pd", "4e", 0, 0.9809, 0.25], ["C", "8f", 0.0573, 0.171, 0.3218], ["C", "8f", 0.1792, 0.4043, 0.7067], ["C", "8f", 0.2401, 0.0785, 0.4981], ["I", "8f", 0.2174, 0.1461, 0.8746]], "relaxed_in": "r²SCAN+rVV10", "starting_structure": "a measured one from the Crystallography Open Database"}, "values": {"electron_mass_mₑ": 1.4, "electron_masses_by_direction_mₑ": {"at 12° from [101]": 0.82, "along b": 1.2, "at 4° from [10−1]": 12}, "electron_density_of_states_mass_mₑ": 2.1, "effective_density_of_conduction_states_at_300_K_per_cm3": 7.8e+19, "conduction_bottom_at": "Γ", "distance_to_the_next_conduction_band_eV": 0.33, "hole_mass_mₑ": 4.1, "hole_masses_by_direction_mₑ": {"at 7° from [101]": 2.0, "along b": 5.8, "at 9° from [10−1]": 22}, "hole_density_of_states_mass_mₑ": 4.5, "effective_density_of_valence_states_at_300_K_per_cm3": 2.4e+20, "valence_top_at": "Γ", "distance_to_the_next_valence_band_eV": 0.01}, "ground_state": {"method": "r²SCAN+rVV10", "program": "dft", "energy_above_hull_meV_per_atom": 138, "magnetic_order": "none"}, "notes_on_the_results": {"notes": ["The remaining notes are on the crystal's structure and ground state.", "In our tests on crystals of molecules, so narrow a gap in r²SCAN+rVV10 was typically 25 to 40% narrower than HSE06's."], "on_the_method": {"known_error": "We have no test on crystals of molecules or on bands as narrow as its holes', whose masses depend strongly on the functional, and whose real carriers often hop as small polarons."}}, "run_times": {"this_property": ["r²SCAN+rVV10 single point with band energies, 6 runs (54 atoms, 18 k-points): from 18 s (bands at 33 k-points) to 63 s (bands at 320 k-points) on 16 vCPUs, summing to 3.5 min.", "BoltzTraP2, band interpolation and Boltzmann transport (54 atoms, 10 bands, 505 irreducible k-points): 20 s on 4 vCPUs (AMD EPYC).", "Together these used 57 vCPU-minutes."]}}